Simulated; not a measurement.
{"formula": "CrCo2Ni6", "space_group": "Fmmm", "property": "Bader charges", "method": {"name": "r²SCAN, with Bader's analysis of the density", "program": "our DFT code", "known_error": "In our tests on over 100 crystals, our DFT code's and VASP's mean charges of an element differed by 0.01 e in the median, and by about 0.3 e at most, in perchlorates, where our DFT code's match a calculation with all the electrons."}, "notes": ["Sites are numbered by element in the order of the structure's list, and are given only where an element's atoms differ by 0.05 e or more.", "A Bader charge is not an oxidation state: in a salt it's usually smaller, and in an alloy it also counts how the atoms share the space.", "Our own script averages the atoms' charges, and gives any maximum of the density on a bond between two like atoms of a non-metal or metalloid to those atoms.", "Electrons between the atoms, as in an electride, count as an atom's unless the density has a maximum there.", "The remaining notes are on the crystal's structure and ground state.", "r²SCAN puts the magnetic metals Cr, Fe and Co too low in energy beside many of their compounds, so one that has been made can seem unstable, most of all where that element is among its competing phases.", "r²SCAN can give a metal moments that are too large, or that the real one lacks, and can choose the wrong order."], "structure": {"cell": {"a": 3.492, "b": 10.496, "c": 10.592}, "sites": [["Cr", "4a", 0, 0, 0], ["Co", "8h", 0, 0.328, 0], ["Ni", "8i", 0, 0, 0.3331], ["Ni", "16m", 0, 0.1673, 0.1664]], "relaxed_in": "r²SCAN", "starting_structure": "a calculated one from the Alexandria database"}, "values": {"mean_charges_e": {"Cr": 0.83, "Co": 0.05, "Ni": -0.16}, "charges_of_unlike_sites_e": {"Ni1": -0.2, "Ni2": -0.13}, "mean_basin_volumes_Å3": {"Cr": 9.7, "Co": 10.7, "Ni": 11.0}}, "ground_state": {"method": "r²SCAN", "program": "our DFT code", "energy_above_hull_meV_per_atom": 52, "magnetic_order": "ferrimagnetic"}, "run_times": {"this_property": ["Our DFT code, r²SCAN single point with Bader charges (9 atoms, 900 k-points, spin-polarised): 47 s on 16 vCPUs (AMD EPYC)."]}}